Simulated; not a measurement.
{"formula": "BaNdFe2O5", "space_group": "Pmma", "property": "Bader charges", "method": {"name": "r²SCAN+U (U = 2.5 eV on Fe), with Bader's analysis of the density", "program": "our DFT code", "known_error": "In our tests on ten compounds of lanthanides with 4f in the core, our DFT code's charge on the lanthanide was 0.03 to 0.08 e higher than VASP's, and no other element's differed by more."}, "notes": ["Sites are numbered by element in the order of the structure's list, and are given only where an element's atoms differ by 0.05 e or more.", "A Bader charge is not an oxidation state: in a salt it's usually smaller, and in an alloy it also counts how the atoms share the space.", "Our own script averages the atoms' charges, and gives any maximum of the density on a bond between two like atoms of a non-metal or metalloid to those atoms.", "The remaining notes are on the crystal's structure and ground state.", "A measured crystal that otherwise matches it is reported with a distortion to a lower symmetry, which the calculated one lacks.", "Nd is calculated as trivalent, with its 4f electrons held in the core, so their moment and levels are left out. Its PAW file is pslibrary's, regenerated with an added f projector that was set by agreement with VASP.", "In our tests on oxides, the gap in r²SCAN with a U missed measured ones by 0.5 eV on average, and was about as often too wide as too narrow.", "r²SCAN+U can choose the wrong magnetic order, or give one to a crystal that really has none."], "caution": "The crystal's structure or ground state is in some doubt; see the notes after the results.", "values": {"mean_charges_e": {"Ba": 1.57, "Nd": 2.2, "Fe": 1.57, "O": -1.38}, "charges_of_unlike_sites_e": {"Fe1": 1.77, "Fe2": 1.38}, "mean_basin_volumes_Å3": {"Ba": 22.4, "Nd": 15.6, "Fe": 9.5, "O": 13.0}}, "structure": {"cell": {"a": 8.189, "b": 3.89, "c": 7.67}, "sites": [["Ba", "2a", 0, 0, 0], ["Nd", "2c", 0, 0, 0.5], ["Fe", "2f", 0.25, 0.5, 0.2489], ["Fe", "2f", 0.25, 0.5, 0.7366], ["O", "2e", 0.25, 0, 0.3072], ["O", "2e", 0.25, 0, 0.6866], ["O", "2f", 0.25, 0.5, 0.004], ["O", "4j", 0.0137, 0.5, 0.3021]], "relaxed_in": "r²SCAN+U (U = 2.5 eV on Fe)", "starting_structure": "a measured one from the Crystallography Open Database"}, "ground_state": {"method": "r²SCAN+U", "program": "our DFT code", "energy_above_hull_meV_per_atom": 2, "magnetic_order_without_4f_moments": "antiferromagnetic"}, "notes_on_the_results": {"notes": ["The remaining notes are on the crystal's structure and ground state.", "The crystal's relaxation began in space group Pmc2_1 with 18 atoms in the primitive cell, and ended within 0.03 Å of the higher symmetry of space group Pmma.", "The lowest calculated mixture of competing phases rests on the fitted energy of Fe, with which that metal's compounds are usually off by 0.1 eV for each of its atoms, and seldom by over 0.3. Alloys and other metal-rich compounds of Fe are left out in r²SCAN+U, and one of them might lower the mixture."]}, "run_times": {"this_property": ["Our DFT code, r²SCAN+U single point with Bader charges (36 atoms, 96 k-points, spin-polarised): 69 s on 16 vCPUs (AMD EPYC)."]}}